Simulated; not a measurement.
{"formula": "TlMoF6", "space_group": "C2/m", "property": "Bader charges", "method": {"name": "r²SCAN+U (U = 2.7 eV on Mo), with Bader's analysis of the density", "program": "our DFT code", "known_error": "In our tests on over 100 crystals, our DFT code's and VASP's mean charges of an element differed by 0.01 e in the median, and by about 0.3 e at most, in perchlorates, where our DFT code's match a calculation with all the electrons."}, "notes": ["A Bader charge is not an oxidation state: in a salt it's usually smaller, and in an alloy it also counts how the atoms share the space.", "Our own script averages the atoms' charges, and gives any maximum of the density on a bond between two like atoms of a non-metal or metalloid to those atoms.", "The values leave out spin–orbit coupling.", "The remaining notes are on the crystal's structure and ground state.", "The gap in r²SCAN+U may be too narrow, but a U on Mo or W can also open a gap in a crystal that is really a metal.", "r²SCAN+U can choose the wrong magnetic order, or give one to a crystal that really has none.", "A U can give moments to a compound with one d electron that really has none, as it does the metal SrVO₃, and VO₂, whose ions really pair.", "With a U, an order of the d orbitals can distort a crystal far more than it really does."], "caution": "The crystal's structure or ground state is in some doubt; see the notes after the results.", "values": {"mean_charges_e": {"Tl": 0.95, "Mo": 2.99, "F": -0.66}, "mean_basin_volumes_Å3": {"Tl": 28.7, "Mo": 8.9, "F": 15.9}}, "structure": {"cell": {"a": 6.875, "b": 7.851, "c": 5.019, "beta": 101.13}, "sites": [["Tl", "2a", 0, 0, 0], ["Mo", "2d", 0, 0.5, 0.5], ["F", "4i", 0.2396, 0, 0.5816], ["F", "8j", 0.0847, 0.3279, 0.7568]], "relaxed_in": "r²SCAN+U (U = 2.7 eV on Mo)", "starting_structure": "a calculated one, made by putting other elements into a structure from the Materials Project or the Crystallography Open Database and relaxing it with the learned potential PET-OMat"}, "ground_state": {"method": "r²SCAN+U", "program": "our DFT code", "energy_above_hull_meV_per_atom": 6, "magnetic_order": "ferromagnetic", "kind_of_order_is_decided_in_this_method": false}, "notes_on_the_results": {"notes": ["The remaining notes are on the crystal's structure and ground state.", "The crystal's relaxation began in space group R-3m with 8 atoms in the primitive cell, and didn't keep that symmetry.", "The crystal lies 6 meV per atom above another structure of this formula, one built by analogy with a form of KCrF₆, in space group P-1.", "The magnetic order is undecided, since the lowest states are too close to rank with confidence.", "The gap depends on the order: in r²SCAN+U and on the same k-points, another state, with opposed spins and no net moment, has a gap that is 0.14 eV wider."]}, "run_times": {"this_property": ["Our DFT code, r²SCAN+U single point with Bader charges (8 atoms, 288 k-points, spin-polarised): 24 s on 16 vCPUs (Intel Xeon)."]}}